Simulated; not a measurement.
{"formula": "CsErZnSe3", "space_group": "Cmcm", "property": "relaxed structure and ground state", "method": {"name": "r²SCAN+D4", "program": "our DFT code", "in_general": "The crystal is relaxed with density functional theory in our DFT code, a plane-wave PAW code, using r²SCAN+D4, with spin. That is r²SCAN, a meta-GGA functional, with the D4 correction for dispersion forces. DFT starts from a learned potential's guess (PET-MAD or PET-OMat) where that lies near the starting structure, and from the starting structure too where the guess goes far. A few collinear magnetic orders are tried wherever a moment survives, and the relaxation keeps the starting symmetry unless such an order lowers it. All this is at 0 K, for perfectly ordered crystals, without zero-point energy, spin–orbit coupling or a Hubbard U. D4 adds an attraction between pairs of atoms, whose strength goes by their elements, their numbers of neighbours and their estimated charges, and a term for triples. For many elements the pairs' strength can change abruptly with the number of neighbours, which put steps of up to 40 meV per atom in the energies of their measured crystals as we scaled the cells. Such steps turned up with Be, Na, Mg, K, Ca, Cr, Mn, Fe, Co, Ni, Rb, Sr, Tc, Ru, Pd, In, Sn, Cs, Ba, Eu, Re, Os, Tl and Pb, though seldom with some of them. Smaller ones, of up to about 7 meV per atom, also turned up with some of the other elements, most often Mo and W.", "caveats": ["Holding 4f in the core leaves false steps in formation energy. Beyond La's own error against measurement, our sesquioxides in plain r²SCAN are bound too weakly by 0.4 eV for each Pr, 0.25 for Nd and 0.1 for Sm, and too strongly by up to 0.1 for Tb to Er and 0.2 for Tm.", "The steps are smaller in alloys. The energy above competing phases mostly cancels these steps. A frozen 4f shell overstates the lanthanides' contraction. In our r²SCAN tests against measured cells, insulators' volumes were typically 2% too large with Pr or Nd and 1 to 2% too small with Dy to Tm, against 0.5% too large with Y, La or Lu.", "Our PAW files hold the 4f electrons of Er in the core, as those of a trivalent ion, so its 4f moments and levels are left out unless a method treats that shell by name."]}, "notes": ["Er is calculated as trivalent, with its 4f electrons held in the core, so their moment and levels are left out. Its PAW file is pslibrary's, regenerated by Quantum ESPRESSO 7.5's atomic code with an added f projector that was set by agreement with VASP.", "Holding 4f in the core leaves false steps in formation energy. Beyond La's own error against measurement, our sesquioxides in plain r²SCAN are bound too weakly by 0.4 eV for each Pr, 0.25 for Nd and 0.1 for Sm, and too strongly by up to 0.1 for Tb to Er and 0.2 for Tm. Gd's and Lu's, with 4f in the valence, are 0.15 and 0.2 too weak on that scale. The steps are smaller in alloys. The energy above competing phases mostly cancels these steps. A frozen 4f shell overstates the lanthanides' contraction. In our r²SCAN tests against measured cells, insulators' volumes were typically 2% too large with Pr or Nd and 1 to 2% too small with Dy to Tm, against 0.5% too large with Y, La or Lu.", "The dispersion term of r²SCAN+D4 can change abruptly with an atom's number of neighbours. As we scaled measured crystals' cells, this put steps of up to 5 meV per atom in the energies of some with Cs. We didn't check this crystal or its elements' references for such a step. One could make its cell and energy wrong."], "values": {"volume_Å3_per_atom": 29.54, "density_g_per_cm3": 5.64, "band_gap_eV": 2.64, "least_direct_gap_eV": 2.67, "magnetic_order_without_4f_moments": "none"}, "structure": {"cell": {"a": 4.106, "b": 15.943, "c": 10.832}, "sites": [["Cs", "4c", 0, 0.2582, 0.25], ["Er", "4a", 0, 0, 0], ["Zn", "4c", 0, 0.5398, 0.25], ["Se", "4c", 0, 0.946, 0.25], ["Se", "8f", 0, 0.3831, 0.5572]], "relaxed_in": "r²SCAN+D4", "starting_structure": "a measured one from the Crystallography Open Database", "before_relaxation": {"space_group": "Cmcm", "cell": {"a": 4.117, "b": 15.816, "c": 10.857}, "sites": [["Cs", "4c", 0, 0.2589, 0.25], ["Er", "4a", 0, 0, 0], ["Zn", "4c", 0, 0.5405, 0.25], ["Se", "4c", 0, 0.9456, 0.25], ["Se", "8f", 0, 0.3819, 0.5566]]}}, "measured": ["Measured at 153 K: a = 4.117 Å, b = 15.816 Å and c = 10.857 Å (Mitchell et al., Inorganic Chemistry, 2002; COD 4317674). The relaxed volume is 0.3% larger. In the measured cell, the relaxed fractional coordinates put every atom within 0.02 Å of its measured place."], "notes_on_the_results": {"notes": ["Relaxed CsErZnSe₃: space group Cmcm, 12 atoms in the primitive cell, 29.54 Å³ per atom, 5.64 g/cm³", "Neighbours: Cs has 8 Se (2 at 3.63, 4 at 3.69 and 2 at 3.88 Å). Er has 6 Se at 2.84 Å [ErSe₆ octahedron]. Zn has 4 Se (2 at 2.42 and 2 at 2.54 Å) [ZnSe₄ tetrahedron, angles 107 to 119°]. Se1 has 2 Zn at 2.54 Å (108° apart), 2 Er at 2.84 Å and 2 Cs at 3.63 Å. Se2 has 1 Zn at 2.42 Å, 2 Er at 2.84 Å and 3 Cs (2 at 3.69 and 1 at 3.88 Å). The shortest Er–Zn distance is 3.46 Å.", "Formation energy: −1.655 eV per atom, from bcc Cs (space group Im-3m), hcp Er (space group P6_3/mmc), hcp Zn (space group P6_3/mmc) and trigonal Se (space group P3_121).", "Magnetism: no moments survive from a start with parallel spins. Er's 4f moment is left out, since its 4f electrons are held in the core.", "Band gap (r²SCAN+D4): 2.64 eV, indirect, from Γ to the zone-boundary point k = (0, 1, 0). The least direct gap is 2.67 eV, at Γ. Here k is in the reciprocal axes of the conventional cell."]}, "run_times": {"this_calculation": ["The learned potential PET-OMat, first guess at the structure, which DFT may not use (12 atoms): 10 s on 4 vCPUs (AMD EPYC).", "Our DFT code, r²SCAN+D4 single point, 2 runs (12 atoms): 18 s (120 k-points) and 40 s (48 k-points, spin-polarised) on 4 vCPUs (Intel Xeon).", "Our DFT code, r²SCAN+D4 relaxation (12 atoms, 48 k-points, 5 steps): 34 s on 4 vCPUs (Intel Xeon).", "Our DFT code, r²SCAN+D4 single point with band energies (12 atoms, 48 k-points, bands at 49 k-points): 11 s on 16 vCPUs (Intel Xeon).", "Our DFT code, r²SCAN+D4 single point with band energies (12 atoms, 48 k-points, bands at 8 k-points): 14 s on 4 vCPUs (Intel Xeon).", "Together these used 11 vCPU-minutes."]}}